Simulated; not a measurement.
{"formula": "InSiTe3", "space_group": "C2/m", "property": "quasiparticle band gap", "method": {"name": "G₀W₀ from r²SCAN, without phonons or spin–orbit coupling, but for the values that name the coupling", "program": "dft", "known_error": "In our tests on 16 semiconductors with heavy atoms, none an oxide, G₀W₀ from r²SCAN missed the measured band gap by 0.2 eV on average without spin–orbit coupling, and by 0.13 with it."}, "notes": ["For the gap with spin–orbit coupling, each band edge is moved as the coupling moves it in r²SCAN.", "The DFT code gives the quasiparticle levels, and our own scripts extrapolate them in plane waves and k-points and interpolate them onto a denser mesh of k-points.", "Coordinates of k are in the reciprocal axes of the conventional cell."], "caution": "Some of these results are doubtful; see the notes after them.", "structure": {"cell": {"a": 7.067, "b": 12.245, "c": 7.675, "beta": 107.58}, "sites": [["In", "4g", 0, 0.1669, 0], ["Si", "4i", 0.4477, 0, 0.8418], ["Te", "4i", 0.2461, 0, 0.2591], ["Te", "8j", 0.2449, 0.1696, 0.7413]], "relaxed_in": "r²SCAN+rVV10", "starting_structure": "a calculated one from the Alexandria database"}, "values": {"band_gap_eV": 1.22, "gap_type": "indirect", "valence_top_at": "near k = (0.33, 1, −0.4)", "conduction_bottom_at": "near k = (0.57, 0, −0.4)", "least_direct_gap_eV": 1.31, "least_direct_gap_at": "near k = (0.63, 0, −0.44)", "numerical_error_eV": 0.06, "quasiparticle_weight_at_valence_top": 0.75, "quasiparticle_weight_at_conduction_bottom": 0.78, "gap_between_the_same_states_in_r²SCAN_eV": 0.79, "gap_between_the_same_states_with_bare_exchange_eV": 5.4, "band_gap_with_spin_orbit_eV": 1.08, "valence_top_with_spin_orbit_at": "zone-boundary point k = (0, 0, 0.5)", "least_direct_gap_with_spin_orbit_eV": 1.3}, "ground_state": {"method": "r²SCAN+rVV10", "program": "dft", "energy_above_hull_meV_per_atom": 0, "band_gap_eV": 0.77, "band_gap_with_spin_orbit_eV": 0.63, "magnetic_order": "none"}, "notes_on_the_results": {"notes": ["Those differ slightly, which adds to the error of any difference between the runs, and can by itself fail a check.", "G₀W₀ starts from r²SCAN without rVV10, whose gap on this structure is 0.79 eV.", "At their nearest, the two edges' k-points lie 0.17 Å⁻¹ apart.", "On 24 k-points, with the screening and the empty bands cut off at 100 eV, G₀W₀'s gap is an unconverged 1.14 eV. Extrapolating the mesh, from 8 and 24 points, changes that by +0.02 eV. Extrapolating the basis, by runs with harder PAW files and cutoffs of up to 260 eV on a coarser mesh, and by a remainder that is fitted to higher cutoffs in small cells, changes it by +0.06 eV. An edge lies between the mesh's points, where the correction is interpolated. The numerical error is about ±0.06 eV, mostly from the basis."]}, "run_times": {"this_property": ["G₀W₀@r²SCAN quasiparticle energies with their ground state, 2 runs (10 atoms, 784 bands, 100 eV screening cutoff): 28 s (4 k-points) and 53 s (2×2×2 k-mesh) on 4 vCPUs (Intel Xeon).", "G₀W₀@r²SCAN quasiparticle energies with their ground state (10 atoms, 24 k-points, 784 bands, 100 eV screening cutoff): 49 s on 16 vCPUs (Intel Xeon).", "G₀W₀@r²SCAN quasiparticle energies with their ground state (10 atoms, 4 k-points, 846 bands, 105 eV screening cutoff): 4.8 min on 4 vCPUs (Intel Xeon).", "G₀W₀@r²SCAN quasiparticle energies with their ground state (10 atoms, 4 k-points, 1,597 bands, 165 eV screening cutoff): 6.5 min on 16 vCPUs (Intel Xeon).", "G₀W₀@r²SCAN quasiparticle energies with their ground state (10 atoms, 4 k-points, 3,087 bands, 260 eV screening cutoff): 17 min on 60 vCPUs (Intel Xeon).", "r²SCAN+rVV10 single point with band energies, 2 runs (10 atoms, 80 k-points): 23 s (bands at 6 k-points) and 24 s (bands at 4 k-points) on 4 vCPUs (Intel Xeon).", "r²SCAN single point, 2 runs (10 atoms): 6 s (30 k-points) and 16 s (135 k-points) on 4 vCPUs (AMD EPYC).", "r²SCAN single point with band energies (10 atoms, 80 k-points, bands at 131 k-points): 10 s on 16 vCPUs (AMD EPYC).", "r²SCAN single point with band energies, 2 runs (10 atoms, 80 k-points): 12 s (bands at 35 k-points) and 12 s (bands at 30 k-points) on 4 vCPUs (AMD EPYC).", "r²SCAN+SOC single point with band energies (10 atoms, 48 k-points, with a search for the band edges over many further k-points): 30 s on 16 vCPUs (Intel Xeon).", "r²SCAN single point with band energies (10 atoms, 80 k-points, bands at 4 k-points): 22 s on 4 vCPUs (Intel Xeon).", "Together these used 20 vCPU-hours."]}}